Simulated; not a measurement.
{"material": "Sr₀.₅Ca₀.₅HfO₃/KNbO₃ on Sr₀.₅Ca₀.₅HfO₃(001)", "family": "junctions of perovskite oxides", "design": {"substrate": "Sr0.5Ca0.5HfO3", "face": "001", "first": "Sr0.5Ca0.5HfO3", "second": "KNbO3"}, "junction": "Sr₀.₅Ca₀.₅HfO₃/KNbO₃ on Sr₀.₅Ca₀.₅HfO₃(001)", "structure": "perovskite", "substrate": "Sr₀.₅Ca₀.₅HfO₃", "face": "(001)", "method": {"program": "dft", "version": "0.2.0 for most permittivities and relaxations of superlattices", "settings": "PAW at 520 eV. Each layer is relaxed in r²SCAN as a strained bulk crystal. Its band edges are those of a dielectric-dependent hybrid, which is PBE0 with its share of exact exchange set once to the inverse of the layer's electronic permittivity in r²SCAN. r²SCAN adds the shifts from a finer k-mesh and from spin–orbit coupling. The potentials at the atoms of an r²SCAN superlattice line up the two layers, whose middles are held while the interfaces relax, and the barriers are the mean of its two interfaces'."}, "check_against_measurements": {"summary": "The barrier for holes was compared with five measured junctions (Schafranek et al., 2011; Treske et al., 2015; Baniecki et al., 2017; Kim et al., 2019; Hoffmann et al., 2026), which are too few for a verdict. Two of the five are photoemission values that their authors think 0.3 and 0.4 eV too small, and two more junctions were left out since laboratories disagree. Its mean error was 0.58 eV in a value, more than the measured values' mean size of 0.34 eV, and 0.43 eV in a change between two junctions, which beats predicting no change (0.73 eV) only through one of the five. Two barriers calculated as 1.1 eV were measured as 0.16 and 0.30 eV, and one calculated as −0.54 eV as 0.15 eV. HSE06, which hadn't been chosen beforehand, did better on the same five, with 0.37 eV in a value and 0.16 eV in a change. The barrier for electrons did worse than predicting no change, with a mean error of 1.2 eV on six junctions, whose values were derived from valence offsets and gaps, or from tunnelling fits that their authors call underestimates (Kim et al., 2017 and 2019; Cho et al., 2021). Alloys and the gaps are unchecked.", "properties": {"barrier for holes": {"bar": "missed, with too few cases, an error in a change of 0.43 eV, against a bar of 0.35 and 0.73 for predicting no change, and an error in a value of 0.58 eV, against a bar of 0.17", "least_change_taken_as_resolved": "0.75 eV"}}, "failed": {"barrier for electrons": "an error in a change of 0.83 eV, against a bar of 0.13 and 0.27 for predicting no change"}}, "warnings": "An alloy is one small ordered cell, the interfaces are undoped, and the atoms don't vibrate. Whether a layer could be grown, or would relax its strain, separate or take another structure, is untested. Each bulk layer keeps a centre of inversion, so a ferroelectric is calculated unpolarised. The superlattice's free planes can polarise. In five junctions with a titanate, barring their moves in the plane changed the r²SCAN line-up by up to 0.05 eV. Relaxed in the DFT code's r²SCAN, eleven alloys' lattice constants lay from 0.1% below to 0.8% above the interpolated ones, so an alloy's strains can be out by that much. Two B cations in equal amounts are in rock-salt order, whose gap may be far from a random alloy's. The layers share an AO plane at one interface and a BO₂ plane at the other, and the barriers are the mean of the two. Those planes leave no charge even where the cations' valences differ, so any electron gas is left out.", "definitions": "The barrier for electrons is the second layer's conduction edge less the first's, and that for holes is the first's valence edge less the second's. Of the four methods, the last is the result, and the only one that the check against measurements speaks of. The substrate only sets the lattice in the plane. Strain is positive under tension, against a lattice that in an alloy is interpolated linearly between calculated ones.", "barriers_from_the_first_layer_into_the_second_eV": {"r²SCAN": {"electrons": -2.698, "holes": -0.194}, "HSE06": {"electrons": -2.866, "holes": -0.24}, "dielectric-dependent hybrid": {"electrons": -3.053, "holes": -0.653}, "that hybrid with spin–orbit coupling": {"electrons": -3.056, "holes": -0.617}}, "calculated_alignment": "straddling (type I)", "layers": [{"material": "Sr₀.₅Ca₀.₅HfO₃", "is_an_ordered_model_of_an_alloy": true, "strains_along_the_cell_vectors_in_the_plane_percent": [0.0, 0.0], "principal_strains_in_the_plane_percent": [0.0, 0.0], "strain_along_the_growth_percent": 0.19, "mean_bonds_A": {"Hf–O": 2.083}, "mean_B_O_B_angles_degrees": {"in the plane": 151.8, "across the plane": 151.9}, "electronic_permittivity_r2scan": 4.09, "share_of_exact_exchange": 0.245, "orbitals_of_the_edges_r2scan": {"valence": {"O 2p": 0.981, "Hf 5p": 0.007, "Hf 4f": 0.009}, "conduction": {"O 2p": 0.031, "Hf 5d": 0.968}}, "gap_eV": {"r²SCAN": 4.775, "HSE06": 5.863, "dielectric-dependent hybrid": 6.564, "that hybrid with spin–orbit coupling": 6.492}, "structure_before_relaxing_A": {"symbols": ["O", "O", "O", "O", "O", "O", "O", "O", "O", "O", "O", "O", "Hf", "Hf", "Hf", "Hf", "Sr", "Ca", "Sr", "Ca"], "cell": [[5.71, 0.0, 0.0], [0.0, 5.71, 0.0], [0.0, 0.0, 8.076]], "positions": [[1.28475, 1.57025, -0.201879], [4.13975, 1.28475, 0.201879], [1.57025, 4.42525, -0.201879], [4.42525, 4.13975, 0.201879], [0.28553, 0.0, 2.019], [2.56947, 2.855, 2.019], [1.28475, 1.57025, 4.239879], [4.13975, 1.28475, 3.836121], [1.57025, 4.42525, 4.239879], [4.42525, 4.13975, 3.836121], [-0.28553, 0.0, 6.057], [3.14053, 2.855, 6.057], [0.0, 0.0, 0.0], [2.855, 2.855, 0.0], [0.0, 0.0, 4.038], [2.855, 2.855, 4.038], [2.855, 0.0, 2.019], [0.0, 2.855, 2.019], [2.855, 0.0, 6.057], [0.0, 2.855, 6.057]]}, "structure_after_relaxing_A": {"symbols": ["O", "O", "O", "O", "O", "O", "O", "O", "O", "O", "O", "O", "Hf", "Hf", "Hf", "Hf", "Sr", "Ca", "Sr", "Ca"], "cell": [[5.71, 0.0, 0.0], [0.0, 5.71, 0.0], [0.0, 0.0, 8.091514]], "positions": [[1.161416, 1.694394, 7.667524], [4.02748, 1.173497, 0.265478], [1.68252, 4.536503, 7.826037], [4.548584, 4.015606, 0.42399], [0.415022, 0.261975, 2.022879], [2.334186, 2.880703, 2.022879], [1.161416, 1.694394, 4.469747], [4.02748, 1.173497, 3.78028], [1.68252, 4.536503, 4.311235], [4.548584, 4.015606, 3.621767], [5.294978, -0.261975, 6.068636], [3.375814, 2.829297, 6.068636], [0.0, 0.0, -0.0], [2.855, 2.855, -0.0], [0.0, 0.0, 4.045757], [2.855, 2.855, 4.045757], [2.888147, -0.187887, 2.022879], [-0.024605, 2.652103, 2.022879], [2.821853, 0.187887, 6.068636], [0.024605, 3.057897, 6.068636]]}}, {"material": "KNbO₃", "is_an_ordered_model_of_an_alloy": false, "strains_along_the_cell_vectors_in_the_plane_percent": [1.03, 1.03], "principal_strains_in_the_plane_percent": [1.03, 1.03], "strain_along_the_growth_percent": -0.38, "mean_bonds_A": {"Nb–O": 2.009}, "mean_B_O_B_angles_degrees": {"in the plane": 180.0, "across the plane": 180.0}, "electronic_permittivity_r2scan": 5.79, "share_of_exact_exchange": 0.173, "orbitals_of_the_edges_r2scan": {"valence": {"O 2p": 1.0}, "conduction": {"Nb 4d": 1.0}}, "gap_eV": {"r²SCAN": 1.883, "HSE06": 2.756, "dielectric-dependent hybrid": 2.857, "that hybrid with spin–orbit coupling": 2.819}, "structure_before_relaxing_A": {"symbols": ["O", "O", "O", "O", "O", "O", "O", "O", "O", "O", "O", "O", "Nb", "Nb", "Nb", "Nb", "K", "K", "K", "K"], "cell": [[5.71, 0.0, 0.0], [0.0, 5.71, 0.0], [0.0, 0.0, 7.943193]], "positions": [[1.28475, 1.57025, -0.198608], [4.13975, 1.28475, 0.198608], [1.57025, 4.42525, -0.198608], [4.42525, 4.13975, 0.198608], [0.285459, 0.0, 1.985798], [2.569541, 2.855, 1.985798], [1.28475, 1.57025, 4.170204], [4.13975, 1.28475, 3.772988], [1.57025, 4.42525, 4.170204], [4.42525, 4.13975, 3.772988], [-0.285459, 0.0, 5.957395], [3.140459, 2.855, 5.957395], [0.0, 0.0, 0.0], [2.855, 2.855, 0.0], [0.0, 0.0, 3.971596], [2.855, 2.855, 3.971596], [2.855, 0.0, 1.985798], [0.0, 2.855, 1.985798], [2.855, 0.0, 5.957395], [0.0, 2.855, 5.957395]]}, "structure_after_relaxing_A": {"symbols": ["O", "O", "O", "O", "O", "O", "O", "O", "O", "O", "O", "O", "Nb", "Nb", "Nb", "Nb", "K", "K", "K", "K"], "cell": [[5.71, 0.0, 0.0], [0.0, 5.71, 0.0], [0.0, 0.0, 7.961768]], "positions": [[1.427527, 1.427478, 7.961453], [4.282527, 1.427522, 0.000315], [1.427473, 4.282478, 7.961453], [4.282473, 4.282522, 0.000315], [0.000493, -8.7e-05, 1.990442], [2.854507, 2.854913, 1.990442], [1.427527, 1.427478, 3.9812], [4.282527, 1.427522, 3.980569], [1.427473, 4.282478, 3.9812], [4.282473, 4.282522, 3.980569], [5.709507, 8.7e-05, 5.971326], [2.855493, 2.855087, 5.971326], [-0.0, 0.0, 0.0], [2.855, 2.855, 0.0], [-0.0, -0.0, 3.980884], [2.855, 2.855, 3.980884], [2.85501, -2.3e-05, 1.990442], [-1e-05, 2.854977, 1.990442], [2.85499, 2.3e-05, 5.971326], [1e-05, 2.855023, 5.971326]]}}], "superlattice": {"thicknesses_A": {"KNbO₃": 21.9, "Sr₀.₅Ca₀.₅HfO₃": 26.3}, "atoms_held": [1, 3, 6, 8, 11, 14, 17, 20, 23, 26, 29, 31, 34, 36, 39, 42, 45, 48, 51, 53, 56, 59, 63, 66, 70, 73, 76, 79, 82, 85, 89, 92, 95, 98, 102, 105, 108, 111, 115, 118], "structure_before_relaxing_A": {"symbols": ["O", "O", "O", "O", "O", "O", "O", "O", "O", "O", "O", "O", "O", "O", "O", "O", "O", "O", "O", "O", "O", "O", "O", "O", "O", "O", "O", "O", "O", "O", "O", "O", "O", "Nb", "Nb", "Nb", "Nb", "Nb", "Nb", "Nb", "Nb", "Nb", "Nb", "Nb", "K", "K", "K", "K", "K", "K", "K", "K", "K", "K", "K", "O", "O", "O", "O", "O", "O", "O", "O", "O", "O", "O", "O", "O", "O", "O", "O", "O", "O", "O", "O", "O", "O", "O", "O", "O", "O", "O", "O", "O", "O", "O", "O", "O", "O", "O", "O", "O", "O", "O", "Hf", "Hf", "Hf", "Hf", "Hf", "Hf", "Hf", "Hf", "Hf", "Hf", "Hf", "Hf", "Hf", "Sr", "Sr", "Sr", "Ca", "Ca", "Ca", "Sr", "Sr", "Sr", "Sr", "Ca", "Ca", "Ca"], "cell": [[5.71, 0.0, 0.0], [0.0, 5.71, 0.0], [0.0, 0.0, 48.192283]], "positions": [[1.427527, 1.427478, 48.191967], [1.427527, 1.427478, 7.961453], [1.427527, 1.427478, 15.923221], [4.282527, 1.427522, 7.962083], [4.282527, 1.427522, 15.923851], [1.427473, 4.282478, 48.191967], [1.427473, 4.282478, 7.961453], [1.427473, 4.282478, 15.923221], [4.282473, 4.282522, 7.962083], [4.282473, 4.282522, 15.923851], [0.000493, 5.709913, 1.990442], [0.000493, 5.709913, 9.95221], [0.000493, 5.709913, 17.913978], [2.854507, 2.854913, 1.990442], [2.854507, 2.854913, 9.95221], [2.854507, 2.854913, 17.913978], [1.427527, 1.427478, 3.9812], [1.427527, 1.427478, 11.942968], [1.427527, 1.427478, 19.904736], [4.282527, 1.427522, 3.980569], [4.282527, 1.427522, 11.942337], [4.282527, 1.427522, 19.904105], [1.427473, 4.282478, 3.9812], [1.427473, 4.282478, 11.942968], [1.427473, 4.282478, 19.904736], [4.282473, 4.282522, 3.980569], [4.282473, 4.282522, 11.942337], [4.282473, 4.282522, 19.904105], [5.709507, 8.7e-05, 5.971326], [5.709507, 8.7e-05, 13.933094], [2.855493, 2.855087, 5.971326], [2.855493, 2.855087, 13.933094], [2.855493, 2.855087, 21.894862], [0.0, -0.0, -0.0], [0.0, -0.0, 7.961768], [0.0, -0.0, 15.923536], [2.855, 2.855, 7.961768], [2.855, 2.855, 15.923536], [0.0, -0.0, 3.980884], [0.0, -0.0, 11.942652], [0.0, -0.0, 19.90442], [2.855, 2.855, 3.980884], [2.855, 2.855, 11.942652], [2.855, 2.855, 19.90442], [2.85501, 5.709977, 1.990442], [2.85501, 5.709977, 9.95221], [2.85501, 5.709977, 17.913978], [5.70999, 2.854977, 1.990442], [5.70999, 2.854977, 9.95221], [5.70999, 2.854977, 17.913978], [2.85499, 2.3e-05, 5.971326], [2.85499, 2.3e-05, 13.933094], [1e-05, 2.855023, 5.971326], [1e-05, 2.855023, 13.933094], [1e-05, 2.855023, 21.894862], [1.161416, 1.694394, 23.49375], [1.161416, 1.694394, 31.585264], [1.161416, 1.694394, 39.676778], [4.02748, 1.173497, 24.183218], [4.02748, 1.173497, 32.274732], [4.02748, 1.173497, 40.366246], [4.02748, 1.173497, 0.265478], [1.68252, 4.536503, 23.652263], [1.68252, 4.536503, 31.743777], [1.68252, 4.536503, 39.835291], [4.548584, 4.015606, 24.34173], [4.548584, 4.015606, 32.433244], [4.548584, 4.015606, 40.524758], [4.548584, 4.015606, 0.42399], [0.415022, 0.261975, 25.940619], [0.415022, 0.261975, 34.032133], [0.415022, 0.261975, 42.123647], [2.334186, 2.880703, 25.940619], [2.334186, 2.880703, 34.032133], [2.334186, 2.880703, 42.123647], [1.161416, 1.694394, 28.387487], [1.161416, 1.694394, 36.479001], [1.161416, 1.694394, 44.570515], [4.02748, 1.173497, 27.69802], [4.02748, 1.173497, 35.789534], [4.02748, 1.173497, 43.881048], [1.68252, 4.536503, 28.228975], [1.68252, 4.536503, 36.320489], [1.68252, 4.536503, 44.412003], [4.548584, 4.015606, 27.539507], [4.548584, 4.015606, 35.631021], [4.548584, 4.015606, 43.722535], [5.294978, 5.448025, 21.894862], [5.294978, 5.448025, 29.986376], [5.294978, 5.448025, 38.07789], [5.294978, 5.448025, 46.169404], [3.375814, 2.829297, 29.986376], [3.375814, 2.829297, 38.07789], [3.375814, 2.829297, 46.169404], [0.0, -0.0, 23.91774], [0.0, -0.0, 32.009254], [0.0, -0.0, 40.100768], [2.855, 2.855, 23.91774], [2.855, 2.855, 32.009254], [2.855, 2.855, 40.100768], [2.855, 2.855, -0.0], [0.0, -0.0, 27.963497], [0.0, -0.0, 36.055011], [0.0, -0.0, 44.146525], [2.855, 2.855, 27.963497], [2.855, 2.855, 36.055011], [2.855, 2.855, 44.146525], [2.888147, 5.522113, 25.940619], [2.888147, 5.522113, 34.032133], [2.888147, 5.522113, 42.123647], [5.685395, 2.652103, 25.940619], [5.685395, 2.652103, 34.032133], [5.685395, 2.652103, 42.123647], [2.821853, 0.187887, 21.894862], [2.821853, 0.187887, 29.986376], [2.821853, 0.187887, 38.07789], [2.821853, 0.187887, 46.169404], [0.024605, 3.057897, 29.986376], [0.024605, 3.057897, 38.07789], [0.024605, 3.057897, 46.169404]]}, "structure_after_relaxing_A": {"symbols": ["O", "O", "O", "O", "O", "O", "O", "O", "O", "O", "O", "O", "O", "O", "O", "O", "O", "O", "O", "O", "O", "O", "O", "O", "O", "O", "O", "O", "O", "O", "O", "O", "O", "Nb", "Nb", "Nb", "Nb", "Nb", "Nb", "Nb", "Nb", "Nb", "Nb", "Nb", "K", "K", "K", "K", "K", "K", "K", "K", "K", "K", "K", "O", "O", "O", "O", "O", "O", "O", "O", "O", "O", "O", "O", "O", "O", "O", "O", "O", "O", "O", "O", "O", "O", "O", "O", "O", "O", "O", "O", "O", "O", "O", "O", "O", "O", "O", "O", "O", "O", "O", "Hf", "Hf", "Hf", "Hf", "Hf", "Hf", "Hf", "Hf", "Hf", "Hf", "Hf", "Hf", "Hf", "Sr", "Sr", "Sr", "Ca", "Ca", "Ca", "Sr", "Sr", "Sr", "Sr", "Ca", "Ca", "Ca"], "cell": [[5.71, 0.0, 0.0], [0.0, 5.71, 0.0], [0.0, 0.0, 48.192283]], "positions": [[1.290169, 1.483407, 47.836445], [1.427527, 1.427478, 7.961453], [1.386221, 1.42104, 15.906655], [4.282527, 1.427522, 7.962083], [4.247525, 1.44576, 15.931211], [1.462944, 4.372827, 47.911082], [1.427473, 4.282478, 7.961453], [1.390887, 4.298873, 15.909092], [4.282473, 4.282522, 7.962083], [4.240848, 4.275503, 15.936284], [0.102666, 5.735369, 1.957265], [0.000493, 5.709913, 9.95221], [0.014948, 5.701257, 17.907332], [2.741577, 2.821237, 2.045243], [2.854507, 2.854913, 9.95221], [2.78151, 2.834168, 17.900872], [1.400517, 1.401584, 4.031837], [1.427527, 1.427478, 11.942968], [1.429098, 1.382608, 19.995969], [4.264345, 1.429595, 3.964429], [4.282527, 1.427522, 11.942337], [4.267553, 1.400573, 19.838213], [1.396002, 4.294011, 4.011002], [1.427473, 4.282478, 11.942968], [1.463267, 4.301413, 19.9777], [4.26116, 4.267202, 3.947749], [4.282473, 4.282522, 11.942337], [4.258493, 4.282732, 19.820515], [5.681016, -0.00751, 5.973892], [5.709507, 8.7e-05, 13.933094], [2.848946, 2.855574, 5.98205], [2.855493, 2.855087, 13.933094], [3.008542, 2.812926, 21.816933], [-0.041807, 0.011593, -0.006308], [0.0, 0.0, 7.961768], [0.150108, 0.007539, 15.918353], [2.855, 2.855, 7.961768], [2.999545, 2.861773, 15.922692], [0.166909, -0.00272, 4.001085], [0.0, 0.0, 11.942652], [-0.018736, 0.151914, 19.899896], [3.015894, 2.847035, 3.969624], [2.855, 2.855, 11.942652], [2.869846, 3.021054, 19.897788], [2.905772, 5.695165, 2.014295], [2.85501, 5.709977, 9.95221], [2.883091, 5.756363, 17.880788], [5.749913, 2.847162, 2.00876], [5.70999, 2.854977, 9.95221], [5.750073, 2.899534, 17.899842], [2.8996, -0.004138, 5.991788], [2.85499, 2.3e-05, 13.933094], [0.0382, 2.85324, 5.993724], [1e-05, 2.855023, 13.933094], [0.008551, 2.926706, 21.900991], [1.271211, 1.597113, 23.724312], [1.161416, 1.694394, 31.585264], [1.160314, 1.695808, 39.668083], [4.088945, 1.193106, 24.086846], [4.02748, 1.173497, 32.274732], [4.022282, 1.175484, 40.357656], [4.221251, 1.289284, -0.01259], [1.750599, 4.560881, 23.706603], [1.68252, 4.536503, 31.743777], [1.67805, 4.539442, 39.840949], [4.549503, 4.028189, 24.332933], [4.548584, 4.015606, 32.433244], [4.543702, 4.021828, 40.530938], [4.409812, 4.209079, 0.095137], [0.383131, 0.221906, 25.96239], [0.415022, 0.261975, 34.032133], [0.399446, 0.285312, 42.12129], [2.370175, 2.891732, 25.961025], [2.334186, 2.880703, 34.032133], [2.329975, 2.867256, 42.114217], [1.171146, 1.688989, 28.383401], [1.161416, 1.694394, 36.479001], [1.113627, 1.736568, 44.570509], [4.028109, 1.162795, 27.712426], [4.02748, 1.173497, 35.789534], [3.998853, 1.164158, 43.918413], [1.691992, 4.532844, 28.244347], [1.68252, 4.536503, 36.320489], [1.702728, 4.579, 44.348513], [4.572715, 3.995092, 27.558882], [4.548584, 4.015606, 35.631021], [4.543715, 4.019912, 43.749152], [5.49139, 5.650257, 21.823955], [5.29156, 5.442932, 29.995437], [5.294978, 5.448025, 38.07789], [5.38653, 5.493859, 46.17736], [3.385295, 2.825687, 29.995697], [3.375814, 2.829297, 38.07789], [3.285938, 2.883727, 46.14952], [0.047212, -0.032689, 23.951793], [0.0, 0.0, 32.009254], [-0.003786, 0.007852, 40.09544], [2.845614, 2.846683, 23.962159], [2.855, 2.855, 32.009254], [2.853545, 2.857238, 40.094884], [2.852394, 2.881056, -0.022639], [0.002937, -0.007105, 27.98124], [0.0, 0.0, 36.055011], [0.002752, 0.007438, 44.133596], [2.874493, 2.861258, 27.980923], [2.855, 2.855, 36.055011], [2.822505, 2.848881, 44.134689], [2.89985, 5.554988, 25.917573], [2.888147, 5.522113, 34.032133], [2.88513, 5.525333, 42.122634], [5.716713, 2.638843, 25.92876], [5.685395, 2.652103, 34.032133], [5.680286, 2.669691, 42.13367], [2.849875, 0.166234, 21.903539], [2.824193, 0.191694, 29.990957], [2.821853, 0.187887, 38.07789], [2.835874, 0.106122, 46.184788], [0.032729, 3.056627, 29.980197], [0.024605, 3.057897, 38.07789], [-0.042981, 3.028493, 46.237184]]}}, "run_times": ["r²SCAN relaxation of a strained layer in the DFT code, 4 runs (20 atoms): 31 to 128 s each on 16 vCPUs (AMD EPYC, Intel Xeon).", "r²SCAN bands and permittivity of a strained layer in the DFT code, 2 runs (20 atoms): 122 to 158 s each on 16 vCPUs (AMD EPYC, Intel Xeon).", "r²SCAN, HSE06, dielectric-dependent hybrid and spin–orbit levels of a strained layer in the DFT code, 2 runs (20 atoms): 156 to 254 s each on 16 vCPUs (AMD EPYC).", "r²SCAN relaxation of the superlattice (120 atoms): 368 s on 16 vCPUs (AMD EPYC)."]}